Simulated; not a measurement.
{"material": "Sc3TlB", "space_group": "Pm-3m (221)", "method": "Plane-wave PAW DFT in our DFT code, on a perfect, fully ordered crystal, which may really be disordered, or stable only at another pressure or temperature. The main method, r²SCAN, relaxed it at 0 K within its space group, and searched its primitive cell for a lower electronic or magnetic state. Its Fermi surface is in r²SCAN, PBEsol, LAK (the meta-GGA of Lebeda, Aschebrock and Kümmel), HSE06 and r²SCAN with spin–orbit coupling, all from that structure and any moments, with no further search. Spin–orbit coupling is left out unless it's named. The interpolated bands were cut into sheets at a row of energies, for a thermal mean at 295 K, and Chambers's formula was summed over the electrons' semiclassical orbits on them, without magnetic breakdown. Except in any section on phonons, the scattering isn't calculated. Every state is assumed to have either the same mean free path λ or the same relaxation time, whose size then cancels from the weak-field Hall coefficient.", "definitions": "The Hall tensor R is that of E = (R B) × J, and is negative for electrons. Its mean is a third of its trace. The Hall density is 1/|eR|, from that mean, and counts the carriers only for a single round pocket. ρλ is the resistivity times an equal path, and its mean is that of the mean conductivity. The Hall mobility is the size of the mean R over the mean resistivity, so in an anisotropic metal it mixes directions. It's left out where the anisotropy is extreme, or puts it above the mobility for every choice of axes. The ballistic conductance is per area of the named plane. x lies along a, y in the plane of a and b, and z at right angles to both.", "tests": "Our tests, as shares of a Hall tensor's largest component (or of 0.5e-10 m³/C, if that is more), for assumed scattering: in the main method, finer meshes and sheets moved about 4,000 metals' tensors at 0 K by a median 0.3%, about one in 100 by over 10%, and the worst by 56%. Our own sum over the triangles stands in for the orbits where the usual sheets failed, where ρλ differs over tenfold between directions, or where the tensors at 0 and 295 K lie very far apart. In PBEsol, VASP with BoltzTraP2 repeated 131 cells of up to 8 atoms within a median 2.5% for equal paths and 5% for equal times, though a tenth were over about 20% off, and the worst 73%. The finer settings moved the mean transverse magnetoresistance at 100 T nm by a median 0.3% of itself and up to 20%, where it's over 0.001%. HSE06's k-mesh is twice as coarse as the others', and neither it nor the phonons' meshes were tested.", "lab_check": "Our Hall coefficients missed their lab check, which was fixed beforehand for equal paths. In 15 nonmagnetic compounds at room temperature, two of them silicides and none an aluminide, the main method's differed from the measured ones by a median 59%, with one sign wrong, and 5 of 14 elements' signs were wrong too. For equal times the compounds' differed by 57%, with no sign wrong. With the phonons' own scattering they differed by 39%, with no sign wrong, in the 14 that gave a value. Most of the measurements are of films or were read off figures, and three doubtful ones were left out. Other studies of three of our worst misses, which we looked for only afterwards, differ from those used by up to tenfold and lie nearer to ours, so these figures may overstate our errors up to twofold.", "series": ["Crystals in Pm-3m with 1 B, 3 Sc and 1 X in the primitive cell: Hall coefficients"], "doubts": ["Some of these results are doubtful; see the notes after them."], "with_the_phonons'_scattering": "Its phonons weren't calculated, so its stability is unchecked too.", "Hall_coefficient_at_295_K_for_assumed_scattering_1e-10_m3_C": {"r²SCAN": {"equal_mean_free_paths": 5.79, "equal_relaxation_times": 9.03}, "PBEsol": {"equal_mean_free_paths": 5.05, "equal_relaxation_times": 8.54}, "LAK": {"equal_mean_free_paths": 5.49, "equal_relaxation_times": 8.63}, "HSE06": {"equal_mean_free_paths": 5.9, "equal_relaxation_times": 8.85}, "r²SCAN with spin–orbit coupling": {"equal_mean_free_paths": 5.49, "equal_relaxation_times": 9.79}}, "its_mean_for_equal_paths": {"sign": "All 5 methods with a value have it positive, though they share that assumption.", "range_across_methods_1e-10_m3_C": 0.85, "as_percent_of_their_mean_size": 15.0}, "from_that_mean": {"r²SCAN": {"sign": "as of holes", "Hall_density_1e22_per_cm3": 1.08, "Hall_density_per_atom": 0.22, "Hall_mobility_for_each_nm_of_path_cm2_V_s": 3.05}, "PBEsol": {"sign": "as of holes", "Hall_density_1e22_per_cm3": 1.24, "Hall_density_per_atom": 0.252, "Hall_mobility_for_each_nm_of_path_cm2_V_s": 2.72}, "LAK": {"sign": "as of holes", "Hall_density_1e22_per_cm3": 1.14, "Hall_density_per_atom": 0.232, "Hall_mobility_for_each_nm_of_path_cm2_V_s": 2.94}, "HSE06": {"sign": "as of holes", "Hall_density_1e22_per_cm3": 1.06, "Hall_density_per_atom": 0.216, "Hall_mobility_for_each_nm_of_path_cm2_V_s": 3.12}, "r²SCAN with spin–orbit coupling": {"sign": "as of holes", "Hall_density_1e22_per_cm3": 1.14, "Hall_density_per_atom": 0.232, "Hall_mobility_for_each_nm_of_path_cm2_V_s": 2.76}}, "by_band_in_r²SCAN_for_equal_paths": {"about": "The bands near the Fermi level, upwards in energy, but for those with next to no part. Two that a screw axis sticks together on a face of the zone count as one.", "bands": [{"percent_of_the_conductivity": 14.5, "part_of_the_mean_Hall_coefficient_1e-10_m3_C": 1.44}, {"percent_of_the_conductivity": 31.7, "part_of_the_mean_Hall_coefficient_1e-10_m3_C": 2.04}, {"percent_of_the_conductivity": 53.8, "part_of_the_mean_Hall_coefficient_1e-10_m3_C": 2.31}]}, "magnetoresistance": {"about": "The rise of the resistivity in a field, in % and to no finer than 0.001, for equal paths. It depends only on the field times the path. A mean is over fields and currents along x, y and z. These values have no lab check.", "transverse_mean": {"r²SCAN": {"100 T nm": 0.37, "1000 T nm": 11.0}, "PBEsol": {"100 T nm": 0.61, "1000 T nm": 19.0}, "LAK": {"100 T nm": 0.46, "1000 T nm": 15.0}, "HSE06": {"100 T nm": 0.36, "1000 T nm": 10.0}, "r²SCAN with spin–orbit coupling": {"100 T nm": 0.36, "1000 T nm": 12.0}}, "longitudinal_mean": {"r²SCAN": {"100 T nm": 0.12, "1000 T nm": 3.9}, "PBEsol": {"100 T nm": 0.18, "1000 T nm": 5.1}, "LAK": {"100 T nm": 0.15, "1000 T nm": 4.6}, "HSE06": {"100 T nm": 0.12, "1000 T nm": 3.8}, "r²SCAN with spin–orbit coupling": {"100 T nm": 0.096, "1000 T nm": 2.9}}}, "Fermi_surface": {"r²SCAN": {"rho_lambda_1e-16_ohm_m2": 19.0, "mean_speed_1e5_m_s": 3.17, "ballistic_conductance_1e15_S_m2": {"(001)": 0.409, "(110)": 0.388, "(111)": 0.385}}, "PBEsol": {"rho_lambda_1e-16_ohm_m2": 18.6, "mean_speed_1e5_m_s": 2.58, "ballistic_conductance_1e15_S_m2": {"(001)": 0.419, "(110)": 0.397, "(111)": 0.392}}, "LAK": {"rho_lambda_1e-16_ohm_m2": 18.7, "mean_speed_1e5_m_s": 3.24, "ballistic_conductance_1e15_S_m2": {"(001)": 0.416, "(110)": 0.396, "(111)": 0.391}}, "HSE06": {"rho_lambda_1e-16_ohm_m2": 18.9, "mean_speed_1e5_m_s": 3.99, "ballistic_conductance_1e15_S_m2": {"(001)": 0.413, "(110)": 0.39, "(111)": 0.387}}, "r²SCAN with spin–orbit coupling": {"rho_lambda_1e-16_ohm_m2": 19.9, "mean_speed_1e5_m_s": 2.88, "ballistic_conductance_1e15_S_m2": {"(001)": 0.388, "(110)": 0.368, "(111)": 0.369}}}, "at_0_K": {"Hall_coefficient_1e-10_m3_C": {"r²SCAN": {"equal_mean_free_paths": 6.26, "equal_relaxation_times": 9.04}}, "largest_change_of_a_component_with_finer_meshes_and_sheets_in_r²SCAN": {"equal_mean_free_paths": {"1e-10_m3_C": 0.009, "percent_of_the_largest_component": 0.2}, "equal_relaxation_times": {"1e-10_m3_C": 0.007, "percent_of_the_largest_component": 0.1}}}, "copper_calculated_likewise": {"Hall_coefficient_at_295_K_1e-10_m3_C": {"with_the_phonons'_scattering": {"r²SCAN": -0.399, "PBEsol": -0.389, "RPBE": -0.477}, "equal_mean_free_paths": {"r²SCAN": -0.357, "PBEsol": -0.358, "LAK": -0.35, "HSE06": -0.375}, "equal_relaxation_times": {"r²SCAN": -0.452, "PBEsol": -0.453, "LAK": -0.444, "HSE06": -0.472}}, "transverse_magnetoresistance_at_100_T_nm_percent": {"r²SCAN": 0.027, "PBEsol": 0.027, "LAK": 0.027, "HSE06": 0.028}}, "structure_in_r²SCAN": {"conventional_cell": {"lengths_A": [4.6746, 4.6746, 4.6746], "angles_deg": [90.0, 90.0, 90.0]}, "primitive_vectors_A": [[4.6746, 0.0, 0.0], [0.0, 4.6746, 0.0], [0.0, 0.0, 4.6746]], "fractional_sites": [["Sc", 0.0, 0.5, 0.5], ["Sc", 0.5, 0.0, 0.5], ["Sc", 0.5, 0.5, 0.0], ["Tl", 0.0, 0.0, 0.0], ["B", 0.5, 0.5, 0.5]]}, "notes_on_the_results": {"doubts": ["In HSE06 the program warned of a possible lower state, with a gap or unpaired spins, though true metals can get that warning too. None was searched for."]}, "run_times": ["r²SCAN relaxation of the crystal, with a search for lower electronic states, in our DFT code (5 atoms): 45 s on 32 vCPUs (Intel Xeon).", "r²SCAN Fermi sheets at 295 K, with their orbits in a magnetic field, in our DFT code (5 atoms): 42 s on 16 vCPUs (Intel Xeon).", "r²SCAN Fermi sheets at 0 K, with their orbits in a magnetic field, in our DFT code, 2 runs (5 atoms): 8 to 19 s each on 16 vCPUs (Intel Xeon).", "PBEsol Fermi sheets at 295 K, with their orbits in a magnetic field, in our DFT code (5 atoms): 24 s on 16 vCPUs (Intel Xeon).", "LAK Fermi sheets at 295 K, with their orbits in a magnetic field, in our DFT code (5 atoms): 40 s on 16 vCPUs (Intel Xeon).", "HSE06 Fermi sheets at 295 K, with their orbits in a magnetic field, in our DFT code (5 atoms): 43 s on 16 vCPUs (Intel Xeon).", "r²SCAN with spin–orbit coupling Fermi sheets at 295 K, with their orbits in a magnetic field, in our DFT code (5 atoms): 47 s on 16 vCPUs (Intel Xeon)."]}